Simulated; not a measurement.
{"formula": "TaV2Au2", "space_group": "I4/mmm", "property": "Mössbauer parameters", "of": {"nucleus": "197Au"}, "method": {"name": "r²SCAN", "program": "dft", "known_error": "Those of linear gold(I) were 11 to 38% too small, and those of square-planar gold(III) up to 1.9 mm/s off, most of all where the measured one is near zero. These runs use the DFT code's usual PAW data, as the ground state did."}, "notes": ["The hyperfine field rests on the calculated magnetic order, leaves out its orbital and dipolar parts, which can be as large, and isn't given as a value. It has hardly been tested at this nucleus, and may be several times off.", "Spin–orbit coupling is left out, which can move the gradients at and beside Ta and Au. In our tests it moved some heavy elements' by next to nothing, and Bi's in Bi₂Se₃ by over half.", "The gradients are those of the magnetic state, whose order, uneven filling of the orbitals or slight distortion can give a site a gradient or an asymmetry that the structure's symmetry forbids.", "The line was fitted to shifts from −1.47 to +2.45 mm/s, so one outside that range may be further off.", "The remaining notes are on the crystal's structure and ground state.", "r²SCAN can give a metal moments that are too large, or that the real one lacks, and can choose the wrong order.", "r²SCAN's large moments on V made several metals' volumes over 5% too large in our tests."], "structure": {"cell": {"a": 3.274, "c": 15.145}, "sites": [["Ta", "2a", 0, 0, 0], ["V", "4e", 0, 0, 0.4028], ["Au", "4e", 0, 0, 0.1952]], "relaxed_in": "r²SCAN", "starting_structure": "a calculated one from the Open Quantum Materials Database"}, "values": {"sites": {"Au": {"isomer_shift_mm_per_s": null, "quadrupole_splitting_mm_per_s": -1.17, "Vzz_1e21_V_per_m2": -11.0, "asymmetry": 0.06, "Vzz_axis": "along c (towards a neighbouring Ta)", "contact_hyperfine_field_T": null}}}, "ground_state": {"method": "r²SCAN", "program": "dft", "energy_above_hull_meV_per_atom": 24, "magnetic_order": "antiferromagnetic"}, "notes_on_the_results": {"notes": ["The parameters are for atoms at rest. Velocities are for the γ ray of 77.3 keV. The splitting has the sign of eQVzz, for the ground level's tabulated quadrupole moment Q of +547 mb (Stone, IAEA, INDC(NDS)-0833, 2021).", "At Au the isomer shift comes out as +3.34 mm/s.", "At Au the calculation gives a contact hyperfine field of size 17.0 T.", "By Löwdin's projections in the DFT code, Au's d orbitals hold 9.64 electrons, and dxy + dx²−y² − (dxz + dyz)/2 − dz² is +0.04, with z along the axis of Vzz. These counts move charge from anions to cations, so they compare only between sites with like neighbours, and to about 0.03 electron. A positive imbalance makes Vzz more positive, but uneven p orbitals, which aren't counted, often outweigh it.", "The isomer shift is against a source in Pt, from the density at the nucleus by a straight line that is fitted to the measured shifts of 12 sites. It misses those by nearly a fifth of their range, so the shift isn't given as a value."]}, "run_times": {"this_property": ["r²SCAN single point with electric field gradients (10 atoms, 2,496 k-points, spin-polarised): 68 s on 16 vCPUs (Intel Xeon).", "r²SCAN single point with electric field gradients on a coarser k-mesh as a check (10 atoms, 1,200 k-points, spin-polarised): 1.8 min on 16 vCPUs (Intel Xeon).", "r²SCAN single point (10 atoms, 576 k-points, spin-polarised): 34 s on 16 vCPUs (AMD EPYC).", "Together these used 56 vCPU-minutes."]}}